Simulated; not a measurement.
{"formula": "Cs3Nb2Br9", "space_group": "P6_3/mmc", "property": "surface energy and band edges", "of": {"face": "(1 0 -1 1)", "termination": "Br, with Cs at 0.97 Å beneath it as cut"}, "method": {"name": "r²SCAN+rVV10 on a slab", "program": "dft", "known_error": "Magnets with a gap are untested, and on ten faces of other crystals ionisation energies were on average 0.8 eV too low in r²SCAN and 0.4 eV off in HSE06, and up to 1.7 and 1.1 too low."}, "notes": ["The slab was started in the crystal's magnetic order, and no other was tried at the face.", "The band edges are the crystal's own, and leave out the face's states in the gap.", "The moments are sizes, for each element's outermost atoms, however deep those lie. Each is within a sphere whose radius is about 0.4 of its atom's shortest bond, so a change in that bond at the face changes the value by that alone.", "The cut isn't flat, but goes round some atoms.", "The cut breaks 17.5 Cs–Br (3.65 to 3.86 Å) bonds per nm², for the two new faces together.", "The slab's atoms weren't shaken in DFT, so any distortion that orders the orbitals at the face may have been missed. In our tests with a U on six faces whose ions have a choice of orbitals, shaking lowered two surface energies, by 12 and 23%.", "The slab is bare and stoichiometric. A learned potential (PET-OMat) chose its cut and starting positions, from which r²SCAN+rVV10 relaxed it, with its middle held. A reconstruction may have been missed.", "The remaining notes are on the crystal's structure and ground state.", "Without a U, the gap in r²SCAN+rVV10 of a compound with moments on an open d shell can be several times too narrow.", "r²SCAN+rVV10 can choose the wrong magnetic order, or give one to a crystal that really has none."], "caution": "Some of these results are doubtful; see the notes after them.", "values": {"surface_energy_J_per_m2": 0.23, "ionisation_energy_eV": 4.44, "electron_affinity_eV": 3.73, "gap_at_face_eV": 0.26, "filled_surface_states_above_valence_top_eV": 0.25, "empty_surface_states_below_conduction_bottom_eV": 0.21, "tensile_surface_stress_averaged_over_directions_N_per_m": 0.0, "outer_atoms_move_out_from_slab_middle_A": {"Br": -0.06}, "moment_within_spheres_of_topmost_atoms_μB": {"Nb": 0.54}, "their_moment_within_spheres_in_the_crystal_μB": {"Nb": 0.6}}, "structure": {"cell": {"a": 7.697, "c": 18.062}, "sites": [["Cs", "2b", 0, 0, 0.25], ["Cs", "4f", "1/3", "2/3", 0.0736], ["Nb", "4f", "1/3", "2/3", 0.6754], ["Br", "6h", 0.493, 0.986, 0.25], ["Br", "12k", 0.1728, 0.3456, 0.5929]], "relaxed_in": "r²SCAN+rVV10", "starting_structure": "a calculated one from the Materials Cloud three-dimensional crystals database, as copied in the data set Massive Atomic Diversity", "slab": {"atoms": 168, "thickness_A": 18.8, "surface_cell": {"a": 15.39, "b": 19.63, "gamma": 78.7}}}, "ground_state": {"method": "r²SCAN+rVV10", "program": "dft", "energy_above_hull_meV_per_atom": 0, "magnetic_order": "antiferromagnetic"}, "notes_on_the_results": {"notes": ["Those differ slightly, which adds to the error of any difference between the runs, and can by itself fail a check.", "A calculation of the band edges in HSE06 failed."]}, "run_times": {"this_property": ["The learned potential PET-OMat, first guess at the structure, which DFT may not use (56 atoms): 15 s on 4 vCPUs (AMD EPYC).", "The learned potential PET-OMat, screening and relaxations of candidate slabs, 5 runs: from 9 s (at most 96 atoms) to 12 min (at most 200 atoms, 6 faces) on 16 vCPUs (AMD EPYC), summing to 20 min.", "r²SCAN+rVV10 relaxation in a fixed cell, 4 runs (6 k-points, spin-polarised, cell with vacuum): from 88 s (56 atoms, 5 steps) to 4.5 min (112 atoms, 5 steps) on 16 vCPUs (AMD EPYC), summing to 10 min.", "r²SCAN+rVV10 relaxation in a fixed cell, 2 runs (4 k-points, spin-polarised, cell with vacuum, 6 steps): 4.0 min (112 atoms) and 4.9 min (168 atoms) on 32 vCPUs (AMD EPYC).", "r²SCAN+rVV10 single point, 11 runs (spin-polarised): from 39 s (56 atoms, 3 k-points, cell with vacuum) to 3.8 min (112 atoms, 8 k-points, cell with vacuum) on 16 vCPUs (AMD EPYC), summing to 19 min.", "r²SCAN+rVV10 single point (168 atoms, 4 k-points, spin-polarised, cell with vacuum): 4.5 min on 32 vCPUs (AMD EPYC).", "r²SCAN+rVV10 single point with band energies, 4 runs (spin-polarised): from 21 s (56 atoms, 4 k-points, bands at 1 k-point) to 6.7 min (112 atoms, 12 k-points, bands at 14 k-points, cell with vacuum) on 16 vCPUs (AMD EPYC), summing to 13 min.", "r²SCAN+rVV10 single point with band energies (168 atoms, 4 k-points, bands at 10 k-points, spin-polarised, cell with vacuum): 8.7 min on 32 vCPUs (AMD EPYC).", "HSE06 single point with band energies (56 atoms, 4 k-points, bands at 3 k-points, spin-polarised): 2.4 min on 32 vCPUs (AMD EPYC).", "PBEsol+U single point (56 atoms, 2 k-points, spin-polarised): 90 s on 4 vCPUs (AMD EPYC).", "HSE06 single point, 2 runs (56 atoms, spin-polarised): 21 min (4 k-points) and 3.1 h (6 k-points, cell with vacuum) on 32 vCPUs (AMD EPYC).", "HSE06 single point (56 atoms, 3 k-points, spin-polarised, cell with vacuum): 23 min on 16 vCPUs (AMD EPYC).", "HSE06 single point, out of memory (112 atoms, 2 k-points, spin-polarised, cell with vacuum): 9 s on 16 vCPUs (AMD EPYC).", "Together these used 146 vCPU-hours.", "These runs were for 3 cuts of its faces together."]}}